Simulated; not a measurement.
{"formula": "Mn3N2", "space_group": "I4/mmm", "property": "Bader charges", "method": {"name": "r²SCAN, with Bader's analysis of the density", "program": "our DFT code", "known_error": "In our tests on over 100 crystals, our DFT code's and VASP's mean charges of an element differed by 0.01 e in the median, and by about 0.3 e at most, in perchlorates, where our DFT code's match a calculation with all the electrons."}, "notes": ["Sites are numbered by element in the order of the structure's list, and are given only where an element's atoms differ by 0.05 e or more.", "A Bader charge is not an oxidation state: in a salt it's usually smaller, and in an alloy it also counts how the atoms share the space.", "Our own script averages the atoms' charges, and gives any maximum of the density on a bond between two like atoms of a non-metal or metalloid to those atoms.", "Electrons between the atoms, as in an electride, count as an atom's unless the density has a maximum there.", "The remaining notes are on the crystal's structure and ground state.", "r²SCAN can give a metal moments that are too large, or that the real one lacks, and can choose the wrong order.", "r²SCAN's large moments on Mn made several metals' volumes over 5% too large in our tests."], "values": {"mean_charges_e": {"Mn": 1.07, "N": -1.61}, "charges_of_unlike_sites_e": {"Mn1": 0.65, "Mn2": 1.28}, "mean_basin_volumes_Å3": {"Mn": 10.6, "N": 10.6}}, "structure": {"cell": {"a": 2.961, "c": 12.063}, "sites": [["Mn", "2a", 0, 0, 0], ["Mn", "4e", 0, 0, 0.3336], ["N", "4e", 0, 0, 0.1603]], "relaxed_in": "r²SCAN", "starting_structure": "a calculated one from the Materials Project"}, "ground_state": {"method": "r²SCAN", "program": "our DFT code", "energy_above_hull_meV_per_atom": 0, "magnetic_order": "antiferromagnetic"}, "run_times": {"this_property": ["Our DFT code, r²SCAN single point with Bader charges (10 atoms, 864 k-points, spin-polarised): 38 s on 4 vCPUs (Intel Xeon)."]}}